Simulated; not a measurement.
{"formula": "Mn2GeS4", "space_group": "Pnma", "property": "surface energy and band edges", "of": {"face": "(1 0 0)", "termination": "Mn, with 2 S at 0.78 Å beneath it as cut"}, "method": {"name": "r²SCAN on a slab, with HSE06 for the band edges that are marked so", "program": "dft", "known_error": "Magnets with a gap are untested, and on ten faces of other crystals ionisation energies were on average 0.8 eV too low in r²SCAN and 0.4 eV off in HSE06, and up to 1.7 and 1.1 too low."}, "notes": ["The slab was started in the crystal's magnetic order, and no other was tried at the face.", "The moments are sizes, for each element's outermost atoms, however deep those lie. Each is within a sphere whose radius is about 0.4 of its atom's shortest bond, so a change in that bond at the face changes the value by that alone.", "The cut breaks 13.5 Mn–S (2.61 to 2.67 Å) bonds per nm², for the two new faces together.", "The slab's atoms weren't shaken in DFT, so any distortion that orders the orbitals at the face may have been missed. In our tests with a U on six faces whose ions have a choice of orbitals, shaking lowered two surface energies, by 12 and 23%.", "The slab is bare and stoichiometric. A learned potential (PET-OMat) chose its cut and starting positions, from which r²SCAN relaxed it, with its middle held. A reconstruction may have been missed.", "The remaining notes are on the crystal's structure and ground state.", "r²SCAN can choose the wrong magnetic order, or give one to a crystal that really has none."], "caution": "Some of these results are doubtful; see the notes after them.", "values": {"surface_energy_J_per_m2": 0.34, "ionisation_energy_eV": 5.94, "electron_affinity_eV": 4.82, "ionisation_energy_hse06_eV": 6.62, "electron_affinity_hse06_eV": 4.46, "gap_at_face_eV": 1.12, "tensile_surface_stress_averaged_over_directions_N_per_m": -0.9, "outer_atoms_move_out_from_slab_middle_A": {"Mn": -1.54}, "moment_within_spheres_of_topmost_atoms_μB": {"Mn": 4.0}, "their_moment_within_spheres_in_the_crystal_μB": {"Mn": 4.31}}, "structure": {"cell": {"a": 12.717, "b": 7.403, "c": 6.021}, "sites": [["Mn", "4a", 0, 0, 0], ["Mn", "4c", 0.2713, 0.25, -0.0067], ["Ge", "4c", 0.0895, 0.25, 0.4146], ["S", "4c", 0.0927, 0.25, 0.7789], ["S", "4c", 0.4298, 0.25, 0.2426], ["S", "8d", 0.1677, 0.0157, 0.2495]], "relaxed_in": "r²SCAN", "starting_structure": "a measured one from the Crystallography Open Database", "slab": {"atoms": 56, "thickness_A": 25.4, "surface_cell": {"a": 6.02, "b": 7.4, "gamma": 90.0}}}, "ground_state": {"method": "r²SCAN", "program": "dft", "energy_above_hull_meV_per_atom": 0, "magnetic_order": "antiferromagnetic"}, "notes_on_the_results": {"notes": ["Relaxing moves Mn atoms by up to 1.7 Å, so the values are of a face that has rearranged, and may no longer end as it was cut.", "The remaining notes are on the crystal's structure and ground state.", "The crystal's relaxation moved far from the starting structure.", "An atom of Mn has a shortest bond of 2.51 Å, against 2.28 in the starting structure. So it may have ended in a higher spin state than the real crystal's, and then the structure, moments and gap aren't the real one's.", "Without a U, the gap in r²SCAN of a compound with moments on an open d shell can be several times too narrow."]}, "run_times": {"this_property": ["The learned potential PET-OMat, first guess at the structure, which DFT may not use (28 atoms): 11 s on 4 vCPUs (AMD EPYC).", "The learned potential PET-OMat, screening and relaxations of candidate slabs, 4 runs: from 76 s (at most 96 atoms, 1 face) to 7.1 min (at most 96 atoms, 12 faces) on 16 vCPUs (AMD EPYC), summing to 12 min.", "r²SCAN relaxation in a fixed cell, 10 runs (spin-polarised, cell with vacuum): from 34 s (28 atoms, 9 k-points, 6 steps) to 4.5 min (84 atoms, 8 k-points, 8 steps) on 16 vCPUs (AMD EPYC), summing to 24 min.", "r²SCAN single point, 19 runs (spin-polarised): from 14 s (28 atoms, 24 k-points) to 3.7 min (84 atoms, 15 k-points, cell with vacuum) on 16 vCPUs (AMD EPYC), summing to 26 min.", "r²SCAN single point (28 atoms, 4 k-points, spin-polarised, cell with vacuum): 33 s on 4 vCPUs (AMD EPYC).", "r²SCAN single point with band energies, 6 runs (spin-polarised): from 12 s (28 atoms, 18 k-points, bands at 1 k-point) to 5.8 min (84 atoms, 15 k-points, bands at 17 k-points, cell with vacuum) on 16 vCPUs (AMD EPYC), summing to 24 min.", "HSE06 single point with band energies (28 atoms, 18 k-points, bands at 3 k-points, spin-polarised): 47 s on 32 vCPUs (AMD EPYC).", "HSE06 single point, 5 runs (spin-polarised, cell with vacuum): from 58 s (28 atoms, 4 k-points) to 12 min (56 atoms, 6 k-points) on 16 vCPUs (AMD EPYC), summing to 36 min.", "Together these used 33 vCPU-hours.", "These runs were for 5 cuts of its faces together."]}}